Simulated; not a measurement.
{"material": "CoSi on AlGaAs₂(001)", "family": "semiconductors under one contact", "design": {"semiconductor": "AlGaAs2", "face": "(001)", "contact": "CoSi"}, "name": "CoSi on AlGaAs₂(001)", "semiconductor": "AlGaAs2", "semiconductor_face": "(001)", "contact": "CoSi", "contact_structure": "FeSi type", "contact_space_group": "P2_13", "spin": "none, so any magnetic order is left out", "terminating_element": null, "segregated_element": null, "method": "Periodic cells of alternating semiconductor and contact, each with two interfaces and its own orientation of the contact, which takes the strain. The learned potential PET-MAD chose each cell's endings and arrangement. Our DFT code then relaxed all but the semiconductor's middle in r²SCAN (PAW, 480 eV). A barrier joins r²SCAN's Fermi level to the bulk's HSE06 band edges through the electrostatic potential in that middle, with spin–orbit coupling in the valence edge. It and the interface energy are means of the cell's two interfaces. The interface energy is against the bulk semiconductor and the strained contact, whose strain energy is the learned potential's, at the chemical potentials given, which are in the middle of any range that is left free, and against the pure element for any added atoms. That with no reservoir has each cell at the potentials that favour it least, of those that the two crystals allow with the difference between the two mixed elements held as given. A relaxation has settled once its forces are under 0.12 eV/Å and the next step promises under 0.03 eV, or once they are under 0.35 eV/Å and two steps have gained under 0.03 eV.", "check_against_measurements": {"summary": "The calculated electron barriers were compared with 84 published values, for cleanly laid metals and a few silicides on 16 semiconductors, and their difference between two semiconductors under one contact was 0.42 eV off (root mean square), or 0.38 eV without two partly finished cases. Diamond, SiC, GaN and ZnO were then set aside, as their barriers had been 0.6 to 1.2 eV off in separate checks of changing the contact, and on the other eleven it was 0.30 eV off, against 0.58 eV for predicting none, with barriers that were 0.16 eV too low on average, and nearly 0.4 eV on ZnS, ZnTe and CdTe. The difference between two contacts on one III–V crystal was worse than predicting none, and so was that between two nitrides or other such compounds on Si or Ge. On Ge, counting a later comparison, six of the seven contacts that were calculated under 0.35 eV measure 0.49 to 0.60. The ordered alloys, InAs, GaSb, AlSb, AlP, BP, BAs, BeTe, CdSe, the polar faces of CdS, compound contacts on any of these but Si and Ge, hole barriers, interface energies and the effect of changing the face are unchecked.", "properties": {"electron barrier": {"bar": "missed, with an error in a change of 0.42 eV, against a bar of 0.40 and 1.50 for predicting no change, once two partly finished cases are counted", "least_change_taken_as_resolved": "0.45 eV"}}, "failed": {"a barrier's change between two contacts on one III–V crystal": "an error in a change of 0.22 eV, against a bar of 0.40 and 0.17 for predicting no change", "a barrier's change between two nitrides or other such compounds on Si or Ge": "an error in a change of 0.36 eV, against a bar of 0.40 and 0.26 for predicting no change"}}, "notes": ["arsenic's chemical potential is against its layers as r²SCAN relaxed them, which lie much further apart than in grey arsenic", "every interface is clean and at 0 K; the search lets the outer 3 to 4 Å of each crystal mix, which for a reactive metal can take up most or all of the contact, as that may be only 11 Å thick", "the search is short and can miss the lowest arrangement, and the barriers have no image lowering or band bending", "the k-mesh is shifted to leave out the zone's centre, so states at a band's very edge aren't sampled; a negative barrier means that the Fermi level lies in the band, and its size is rough", "VASP supplied the band edges' small steps from the k-mesh to the true extrema, and the spin–orbit shift", "the two mixed elements' chemical potentials differ as the energies of formation of AlAs and GaAs do, or as nearly as the contact allows", "AlGaAs₂ is an ordered crystal, which stands for the alloy with equal parts", "a parent compound's calculated gap is 0.2 to 0.4 eV too narrow, so this crystal's is probably narrower than the real alloy's"], "caution": "Some of these results are doubtful; see the notes after them.", "electron_barrier_eV": 0.88, "hole_barrier_eV": 0.86, "hse06_band_gap_eV": 1.74, "interface_energy_J_per_m2": 1.88, "interface_energy_with_no_reservoir_J_per_m2": 1.99, "values_are": "means over the cells", "cells_without_a_result": 0, "barrier_standard_error_eV": 0.1, "barrier_standard_error_is": "from the 0.14 eV by which such a contact's cells usually scatter", "chemical_potentials_against_the_elements_eV": {"Al": -0.79, "Ga": -0.45, "As": -0.45, "Co": -0.49, "Si": -0.49}, "cells": [{"contact_face": "(100)", "contact_strains_percent": [2.4, 2.4], "area_angstrom2": 80.6, "formula": "Al20As45Co56Ga25Si56", "electron_barrier_eV": 0.84, "hole_barrier_eV": 0.9, "interface_energy_J_per_m2": 1.9, "k_mesh": [4, 4, 1], "largest_force_eV_per_angstrom": 0.072, "relaxation_settled": true, "thickest_mixed_layer_angstrom": 0.0, "contact_atoms": 112, "contact_atoms_over_3.6_angstrom_from_the_semiconductors": 82, "structure_from_the_learned_potential": {"lattice_angstrom": [[4.015, 8.029, 0.0], [-8.029, 4.015, 0.0], [-3.097, -1.752, 41.267]], "species": ["Co", "Co", "Co", "Co", "Si", "Si", "Si", "Si", "Si", "Co", "Co", "Si", "Co", "Si", "Si", "Co", "Co", "Co", "Co", "Co", "Si", "Si", "Si", "Si", "Co", "Si", "Co", "Si", "Si", "Si", "Co", "Co", "Ga", "Ga", "Ga", "Ga", "Ga", "As", "As", "As", "As", "As", "Al", "Al", "Al", "Al", "Al", "As", "As", "As", "As", "As", "Ga", "Ga", "Ga", "Ga", "Ga", "As", "As", "As", "As", "As", "Al", "Al", "Al", "Al", "Al", "As", "As", "As", "As", "As", "Ga", "Ga", "Ga", "Ga", "Ga", "As", "As", "As", "As", "As", "Al", "Al", "Al", "Al", "Al", "As", "As", "As", "As", "As", "Ga", "Ga", "Ga", "Ga", "Ga", "As", "As", "As", "As", "As", "Al", "Al", "Al", "Al", "Al", "As", "As", "As", "As", "As", "Ga", "Ga", "Ga", "Ga", "Ga", "As", "As", "As", "As", "As", "Co", "Co", "Si", "Si", "Co", "Co", "Si", "Si", "Si", "Si", "Si", "Si", "Co", "Co", "Co", "Co", "Co", "Si", "Co", "Co", "Si", "Si", "Co", "Si", "Si", "Si", "Si", "Si", "Co", "Co", "Co", "Co", "Co", "Co", "Co", "Co", "Si", "Si", "Si", "Si", "Si", "Si", "Si", "Si", "Co", "Co", "Co", "Co", "Co", "Co", "Co", "Co", "Si", "Si", "Si", "Si", "Si", "Si", "Si", "Si", "Co", "Co", "Co", "Co", "Co", "Co", "Co", "Co", "Si", "Si", "Si", "Si", "Si", "Si", "Si", "Si", "Co", "Co", "Co", "Co"], "cartesian_positions_angstrom": [[-1.126, 7.918, -17.601], [2.878, 5.93, -17.594], [0.875, 1.912, -17.567], [-3.141, 3.901, -17.558], [-0.965, 10.274, -17.51], [1.047, 4.267, -17.506], [-2.976, 6.269, -17.505], [3.056, 8.272, -17.491], [-3.232, 8.918, -16.754], [-5.037, 7.325, -16.732], [1.006, 9.33, -16.715], [-1.206, 2.859, -16.703], [-1.011, 5.34, -16.699], [0.772, 6.89, -16.679], [-5.24, 4.869, -16.664], [-3.018, 11.385, -16.627], [-1.42, 9.482, -15.456], [2.604, 7.449, -15.404], [-3.417, 5.454, -15.391], [0.628, 3.495, -15.38], [-3.634, 3.036, -15.266], [0.48, 1.179, -15.248], [2.382, 5.13, -15.254], [-1.643, 7.129, -15.233], [-3.679, 8.054, -14.712], [-1.439, 4.406, -14.683], [-1.554, 2.039, -14.612], [0.658, 8.522, -14.611], [-5.372, 6.502, -14.59], [-3.394, 10.352, -14.55], [0.297, 6.067, -14.534], [-5.597, 4.083, -14.456], [3.565, 8.171, -13.053], [-3.728, 4.35, -13.014], [0.26, 4.496, -12.766], [-0.026, 7.338, -12.543], [-3.976, 8.059, -12.513], [-6.126, 4.057, -11.747], [-1.9, 4.071, -11.393], [1.939, 7.988, -11.232], [-1.949, 7.979, -11.199], [-5.992, 8.064, -11.178], [-1.97, 10.157, -10.082], [-6.052, 5.912, -10.036], [-2.04, 2.043, -9.953], [-2.023, 5.979, -9.818], [2.05, 6.046, -9.769], [-0.004, 1.992, -8.569], [-4.042, 2.071, -8.56], [-4.081, 5.985, -8.531], [-3.911, 10.059, -8.526], [0.0, 6.012, -8.449], [-4.001, 8.025, -7.12], [-0.017, 8.07, -7.102], [-8.026, 4.025, -7.094], [0.02, 3.982, -7.077], [-4.026, 4.021, -7.069], [-6.03, 4.018, -5.656], [2.03, 4.012, -5.674], [2.002, 8.038, -5.683], [-2.002, 4.007, -5.67], [-2.011, 8.029, -5.672], [-2.007, 10.037, -4.256], [-6.022, 6.022, -4.256], [2.007, 6.022, -4.256], [-2.007, 2.007, -4.256], [-2.007, 6.022, -4.256], [0.0, 10.037, -2.844], [-4.015, 6.022, -2.844], [-4.015, 10.037, -2.844], [0.0, 2.007, -2.844], [0.0, 6.022, -2.844], [-4.015, 4.015, -1.422], [-4.015, 8.029, -1.422], [0.0, 0.0, -1.422], [0.0, 4.015, -1.422], [0.0, 8.029, -1.422], [-6.022, 4.015, 0.0], [2.007, 4.015, 0.0], [2.007, 8.029, 0.0], [-2.007, 4.015, 0.0], [-2.007, 8.029, 0.0], [-2.007, 10.037, 1.411], [-6.022, 6.022, 1.411], [2.007, 6.022, 1.411], [-2.007, 2.007, 1.411], [-2.007, 6.022, 1.411], [0.0, 10.037, 2.822], [-4.015, 6.022, 2.822], [-4.015, 10.037, 2.822], [0.0, 2.007, 2.822], [0.0, 6.022, 2.822], [-4.015, 4.015, 4.245], [-4.015, 8.029, 4.245], [0.0, 0.0, 4.245], [0.0, 4.015, 4.245], [0.0, 8.029, 4.245], [-6.036, 4.028, 5.714], [2.024, 4.009, 5.662], [2.015, 7.955, 5.7], [-2.017, 4.058, 5.646], [-2.005, 8.029, 5.671], [-2.035, 2.018, 6.95], [-2.125, 10.016, 7.087], [-1.98, 6.04, 7.102], [-5.972, 6.069, 7.111], [2.076, 5.93, 7.165], [-0.045, 10.069, 8.343], [-0.066, 2.076, 8.366], [0.036, 5.939, 8.541], [-3.939, 6.182, 8.576], [-3.999, 9.832, 8.719], [3.949, 8.048, 9.651], [-4.11, 4.06, 9.7], [0.165, 8.092, 9.703], [-0.174, 3.936, 10.024], [-3.768, 7.857, 10.544], [-6.129, 4.398, 10.998], [2.054, 8.37, 11.122], [-2.314, 3.789, 11.448], [-6.326, 6.921, 11.49], [-1.364, 7.593, 11.511], [-2.316, 1.898, 12.871], [-4.586, 7.64, 12.896], [-2.761, 9.386, 12.929], [1.321, 7.175, 12.971], [-0.548, 5.752, 12.973], [-6.423, 3.656, 13.087], [-0.542, 3.3, 13.107], [-4.688, 5.25, 13.121], [-4.425, 2.675, 13.678], [-0.395, 0.695, 13.686], [1.588, 4.827, 13.703], [-2.519, 6.742, 13.746], [-0.679, 8.302, 13.78], [-2.68, 4.332, 13.792], [-6.681, 6.302, 13.862], [-4.662, 10.311, 13.897], [1.784, 8.19, 15.012], [-4.066, 8.498, 15.1], [-2.226, 10.138, 15.102], [-0.205, 4.189, 15.117], [-2.048, 2.517, 15.112], [-0.078, 6.53, 15.124], [-4.254, 6.161, 15.157], [-6.072, 4.495, 15.176], [-0.303, 9.155, 15.898], [-4.328, 11.18, 15.938], [-2.308, 5.139, 15.941], [-6.327, 7.168, 15.957], [-2.089, 7.597, 15.989], [-4.071, 3.583, 15.998], [-0.078, 1.593, 16.0], [1.903, 5.62, 16.002], [-4.526, 7.761, 17.244], [-0.518, 5.757, 17.238], [-6.533, 3.731, 17.25], [-2.522, 1.722, 17.208], [-4.698, 5.384, 17.302], [-0.683, 3.394, 17.284], [-2.697, 9.407, 17.279], [1.322, 7.419, 17.263], [-2.427, 6.78, 18.098], [1.588, 4.774, 18.1], [-4.429, 2.749, 18.093], [-0.418, 0.752, 18.096], [-6.668, 6.315, 18.163], [-2.649, 4.302, 18.159], [-4.664, 10.332, 18.152], [-0.642, 8.322, 18.145], [-4.226, 6.174, 19.388], [-0.215, 4.17, 19.382], [-2.221, 10.182, 19.382], [1.793, 8.183, 19.376], [-6.067, 4.508, 19.441], [-2.054, 2.498, 19.431], [-4.058, 8.529, 19.438], [-0.04, 6.523, 19.434], [-6.334, 7.159, 20.254], [-2.315, 5.145, 20.255], [-4.326, 11.166, 20.255], [-0.31, 9.16, 20.251], [-4.098, 3.592, 20.305], [-0.088, 1.587, 20.304], [-2.086, 7.616, 20.306], [1.927, 5.611, 20.309], [-4.534, 7.759, 21.532], [-0.511, 5.752, 21.529], [-6.537, 3.73, 21.533], [-2.526, 1.727, 21.53], [-4.697, 5.397, 21.587], [-0.686, 3.395, 21.588], [-2.688, 9.413, 21.604], [1.328, 7.411, 21.598], [-2.423, 6.762, 22.398], [1.589, 4.779, 22.418], [-4.436, 2.753, 22.41], [-0.419, 0.74, 22.4], [-6.664, 6.315, 22.436], [-2.65, 4.304, 22.454], [-4.659, 10.326, 22.474], [-0.636, 8.321, 22.46]]}, "structure_relaxed_in_r2scan": {"lattice_angstrom": [[4.015, 8.029, 0.0], [-8.029, 4.015, 0.0], [-3.102, -1.744, 41.25]], "species": ["Co", "Co", "Co", "Co", "Si", "Si", "Si", "Si", "Si", "Co", "Co", "Si", "Co", "Si", "Si", "Co", "Co", "Co", "Co", "Co", "Si", "Si", "Si", "Si", "Co", "Si", "Co", "Si", "Si", "Si", "Co", "Co", "Ga", "Ga", "Ga", "Ga", "Ga", "As", "As", "As", "As", "As", "Al", "Al", "Al", "Al", "Al", "As", "As", "As", "As", "As", "Ga", "Ga", "Ga", "Ga", "Ga", "As", "As", "As", "As", "As", "Al", "Al", "Al", "Al", "Al", "As", "As", "As", "As", "As", "Ga", "Ga", "Ga", "Ga", "Ga", "As", "As", "As", "As", "As", "Al", "Al", "Al", "Al", "Al", "As", "As", "As", "As", "As", "Ga", "Ga", "Ga", "Ga", "Ga", "As", "As", "As", "As", "As", "Al", "Al", "Al", "Al", "Al", "As", "As", "As", "As", "As", "Ga", "Ga", "Ga", "Ga", "Ga", "As", "As", "As", "As", "As", "Co", "Co", "Si", "Si", "Co", "Co", "Si", "Si", "Si", "Si", "Si", "Si", "Co", "Co", "Co", "Co", "Co", "Si", "Co", "Co", "Si", "Si", "Co", "Si", "Si", "Si", "Si", "Si", "Co", "Co", "Co", "Co", "Co", "Co", "Co", "Co", "Si", "Si", "Si", "Si", "Si", "Si", "Si", "Si", "Co", "Co", "Co", "Co", "Co", "Co", "Co", "Co", "Si", "Si", "Si", "Si", "Si", "Si", "Si", "Si", "Co", "Co", "Co", "Co", "Co", "Co", "Co", "Co", "Si", "Si", "Si", "Si", "Si", "Si", "Si", "Si", "Co", "Co", "Co", "Co"], "cartesian_positions_angstrom": [[-1.139, 7.906, -17.571], [2.87, 5.908, -17.56], [0.877, 1.91, -17.54], [-3.141, 3.897, -17.53], [-0.959, 10.273, -17.495], [1.054, 4.271, -17.502], [-2.971, 6.267, -17.496], [3.064, 8.264, -17.464], [-3.225, 8.906, -16.753], [-5.022, 7.308, -16.72], [1.022, 9.319, -16.705], [-1.195, 2.848, -16.714], [-0.997, 5.332, -16.685], [0.778, 6.892, -16.67], [-5.226, 4.866, -16.669], [-2.995, 11.371, -16.62], [-1.42, 9.473, -15.43], [2.616, 7.442, -15.354], [-3.414, 5.45, -15.364], [0.634, 3.501, -15.368], [-3.644, 3.038, -15.267], [0.492, 1.187, -15.258], [2.388, 5.129, -15.265], [-1.629, 7.139, -15.242], [-3.683, 8.036, -14.714], [-1.442, 4.386, -14.706], [-1.547, 2.037, -14.618], [0.651, 8.55, -14.595], [-5.377, 6.498, -14.593], [-3.412, 10.34, -14.569], [0.288, 6.038, -14.547], [-5.599, 4.111, -14.456], [3.542, 8.146, -13.069], [-3.791, 4.33, -12.972], [0.234, 4.521, -12.757], [-0.003, 7.334, -12.565], [-3.97, 8.047, -12.519], [-6.147, 4.065, -11.718], [-1.913, 4.065, -11.391], [1.943, 7.994, -11.214], [-1.934, 7.976, -11.211], [-5.993, 8.071, -11.186], [-1.972, 10.151, -10.086], [-6.054, 5.924, -10.036], [-2.046, 2.044, -9.948], [-2.025, 5.982, -9.828], [2.054, 6.045, -9.775], [-0.006, 1.998, -8.559], [-4.048, 2.068, -8.544], [-4.081, 5.988, -8.519], [-3.909, 10.054, -8.514], [-0.001, 6.014, -8.448], [-3.999, 8.023, -7.118], [-0.02, 8.065, -7.106], [-8.028, 4.027, -7.099], [0.021, 3.987, -7.082], [-4.026, 4.02, -7.07], [-6.032, 4.02, -5.655], [2.029, 4.014, -5.672], [2.0, 8.037, -5.682], [-2.002, 4.008, -5.668], [-2.011, 8.029, -5.669], [-2.007, 10.037, -4.256], [-6.022, 6.022, -4.256], [2.007, 6.022, -4.256], [-2.007, 2.007, -4.256], [-2.007, 6.022, -4.256], [0.0, 10.037, -2.844], [-4.015, 6.022, -2.844], [-4.015, 10.037, -2.844], [0.0, 2.007, -2.844], [0.0, 6.022, -2.844], [-4.015, 4.015, -1.422], [-4.015, 8.029, -1.422], [0.0, 0.0, -1.422], [0.0, 4.015, -1.422], [0.0, 8.029, -1.422], [-6.022, 4.015, 0.0], [2.007, 4.015, 0.0], [2.007, 8.029, 0.0], [-2.007, 4.015, 0.0], [-2.007, 8.029, 0.0], [-2.007, 10.037, 1.411], [-6.022, 6.022, 1.411], [2.007, 6.022, 1.411], [-2.007, 2.007, 1.411], [-2.007, 6.022, 1.411], [0.0, 10.037, 2.822], [-4.015, 6.022, 2.822], [-4.015, 10.037, 2.822], [0.0, 2.007, 2.822], [0.0, 6.022, 2.822], [-4.015, 4.015, 4.245], [-4.015, 8.029, 4.245], [0.0, 0.0, 4.245], [0.0, 4.015, 4.245], [0.0, 8.029, 4.245], [-6.039, 4.033, 5.703], [2.019, 4.014, 5.651], [2.014, 7.961, 5.696], [-2.016, 4.061, 5.64], [-2.005, 8.028, 5.661], [-2.031, 2.026, 6.967], [-2.136, 10.02, 7.086], [-1.981, 6.041, 7.109], [-5.99, 6.075, 7.118], [2.075, 5.933, 7.17], [-0.052, 10.078, 8.326], [-0.069, 2.107, 8.397], [0.035, 5.944, 8.539], [-3.949, 6.188, 8.564], [-4.005, 9.819, 8.711], [3.944, 8.038, 9.646], [-4.113, 4.061, 9.688], [0.178, 8.109, 9.692], [-0.188, 3.984, 10.097], [-3.747, 7.822, 10.591], [-6.127, 4.404, 10.98], [2.062, 8.377, 11.115], [-2.364, 3.748, 11.429], [-6.294, 6.902, 11.494], [-1.356, 7.573, 11.473], [-2.336, 1.891, 12.871], [-4.568, 7.627, 12.896], [-2.745, 9.391, 12.932], [1.336, 7.163, 12.955], [-0.494, 5.736, 12.982], [-6.422, 3.67, 13.082], [-0.557, 3.319, 13.118], [-4.681, 5.256, 13.156], [-4.426, 2.664, 13.664], [-0.393, 0.702, 13.706], [1.593, 4.818, 13.703], [-2.511, 6.736, 13.745], [-0.699, 8.301, 13.733], [-2.674, 4.324, 13.749], [-6.694, 6.31, 13.839], [-4.657, 10.303, 13.882], [1.758, 8.187, 14.994], [-4.06, 8.499, 15.103], [-2.235, 10.151, 15.095], [-0.217, 4.184, 15.132], [-2.044, 2.516, 15.115], [-0.081, 6.532, 15.117], [-4.263, 6.162, 15.166], [-6.077, 4.503, 15.184], [-0.298, 9.155, 15.888], [-4.326, 11.18, 15.932], [-2.306, 5.14, 15.935], [-6.327, 7.175, 15.953], [-2.077, 7.602, 15.961], [-4.073, 3.566, 15.963], [-0.076, 1.578, 15.989], [1.907, 5.617, 15.976], [-4.507, 7.772, 17.248], [-0.502, 5.767, 17.24], [-6.518, 3.737, 17.254], [-2.508, 1.727, 17.214], [-4.686, 5.384, 17.303], [-0.679, 3.391, 17.29], [-2.696, 9.408, 17.282], [1.324, 7.419, 17.263], [-2.426, 6.784, 18.09], [1.585, 4.779, 18.091], [-4.432, 2.751, 18.082], [-0.419, 0.755, 18.091], [-6.666, 6.329, 18.142], [-2.656, 4.315, 18.135], [-4.673, 10.346, 18.128], [-0.648, 8.333, 18.123], [-4.236, 6.172, 19.389], [-0.229, 4.167, 19.389], [-2.234, 10.18, 19.387], [1.78, 8.179, 19.381], [-6.068, 4.511, 19.44], [-2.056, 2.502, 19.431], [-4.061, 8.533, 19.439], [-0.044, 6.526, 19.437], [-6.328, 7.16, 20.244], [-2.309, 5.144, 20.246], [-4.324, 11.162, 20.244], [-0.307, 9.157, 20.24], [-4.088, 3.583, 20.287], [-0.079, 1.58, 20.287], [-2.08, 7.603, 20.291], [1.932, 5.598, 20.293], [-4.517, 7.763, 21.546], [-0.493, 5.757, 21.548], [-6.525, 3.734, 21.541], [-2.514, 1.731, 21.539], [-4.694, 5.398, 21.584], [-0.684, 3.396, 21.588], [-2.686, 9.413, 21.601], [1.328, 7.41, 21.595], [-2.427, 6.766, 22.39], [1.585, 4.782, 22.407], [-4.44, 2.755, 22.392], [-0.422, 0.741, 22.381], [-6.67, 6.326, 22.418], [-2.66, 4.325, 22.439], [-4.667, 10.345, 22.456], [-0.644, 8.333, 22.441]]}}, {"contact_face": "(100)", "contact_strains_percent": [2.4, 2.4], "area_angstrom2": 80.6, "formula": "Al20As40Co56Ga25Si56", "electron_barrier_eV": 0.92, "hole_barrier_eV": 0.82, "interface_energy_J_per_m2": 1.87, "rough_electron_barriers_at_the_semiconductors_upper_and_lower_faces_from_the_field_in_its_middle_eV": [0.77, 1.07], "k_mesh": [4, 4, 1], "largest_force_eV_per_angstrom": 0.076, "relaxation_settled": true, "thickest_mixed_layer_angstrom": 0.0, "contact_atoms": 112, "contact_atoms_over_3.6_angstrom_from_the_semiconductors": 82, "structure_from_the_learned_potential": {"lattice_angstrom": [[4.015, 8.029, 0.0], [-8.029, 4.015, 0.0], [2.262, 2.221, 40.004]], "species": ["Co", "Co", "Co", "Co", "Si", "Si", "Si", "Si", "Si", "Co", "Co", "Si", "Si", "Co", "Co", "Si", "Co", "Co", "Co", "Co", "Si", "Si", "Si", "Si", "Co", "Si", "Si", "Co", "Si", "Si", "Co", "Co", "Ga", "Ga", "Ga", "Ga", "Ga", "As", "As", "As", "As", "As", "Al", "Al", "Al", "Al", "Al", "As", "As", "As", "As", "As", "Ga", "Ga", "Ga", "Ga", "Ga", "As", "As", "As", "As", "As", "Al", "Al", "Al", "Al", "Al", "As", "As", "As", "As", "As", "Ga", "Ga", "Ga", "Ga", "Ga", "As", "As", "As", "As", "As", "Al", "Al", "Al", "Al", "Al", "As", "As", "As", "As", "As", "Ga", "Ga", "Ga", "Ga", "Ga", "As", "As", "As", "As", "As", "Al", "Al", "Al", "Al", "Al", "As", "As", "As", "As", "As", "Ga", "Ga", "Ga", "Ga", "Ga", "Co", "Si", "Co", "Si", "Co", "Si", "Si", "Co", "Si", "Si", "Si", "Si", "Co", "Co", "Co", "Co", "Si", "Co", "Co", "Co", "Co", "Si", "Si", "Si", "Si", "Si", "Si", "Si", "Co", "Co", "Co", "Co", "Co", "Co", "Co", "Co", "Si", "Si", "Si", "Si", "Si", "Si", "Si", "Si", "Co", "Co", "Co", "Co", "Co", "Co", "Co", "Co", "Si", "Si", "Si", "Si", "Si", "Si", "Si", "Si", "Co", "Co", "Co", "Co", "Co", "Co", "Co", "Co", "Si", "Si", "Si", "Si", "Si", "Si", "Si", "Si", "Co", "Co", "Co", "Co"], "cartesian_positions_angstrom": [[-3.881, 9.599, -17.599], [-5.854, 5.61, -17.596], [0.147, 7.604, -17.586], [-1.83, 3.613, -17.582], [-1.504, 9.445, -17.526], [2.516, 7.444, -17.522], [-3.501, 5.438, -17.508], [0.522, 3.433, -17.497], [-6.904, 3.675, -16.778], [-0.426, 1.5, -16.73], [-2.436, 7.483, -16.711], [-0.863, 5.687, -16.692], [-2.878, 1.708, -16.695], [-4.416, 3.474, -16.691], [1.59, 5.469, -16.671], [-4.895, 7.715, -16.642], [-2.321, 9.885, -15.483], [1.718, 7.911, -15.472], [-4.294, 5.863, -15.421], [-0.285, 3.838, -15.368], [-0.665, 8.109, -15.266], [-2.643, 4.056, -15.24], [-6.638, 6.074, -15.222], [-4.676, 10.121, -15.2], [-7.758, 4.116, -14.739], [-5.448, 3.859, -14.665], [0.717, 5.953, -14.599], [-1.606, 6.053, -14.605], [-3.257, 7.761, -14.589], [-1.284, 1.8, -14.564], [-3.734, 2.083, -14.525], [-5.67, 8.136, -14.454], [-0.202, 4.071, -13.001], [0.099, 8.6, -12.711], [-3.966, 3.48, -12.601], [-4.088, 9.084, -12.573], [-3.946, 11.576, -12.514], [1.88, 4.006, -11.585], [-1.999, 8.086, -11.44], [-1.989, 4.03, -11.318], [1.998, 8.043, -11.259], [-5.929, 3.973, -11.191], [-5.993, 6.084, -10.001], [1.913, 5.972, -9.991], [-2.018, 6.097, -9.971], [-1.964, 2.015, -9.865], [-1.972, 9.98, -9.843], [-4.068, 10.004, -8.567], [-4.015, 6.071, -8.55], [-0.034, 6.014, -8.518], [0.06, 2.02, -8.524], [-3.978, 2.002, -8.464], [-4.008, 12.023, -7.129], [-4.019, 4.044, -7.103], [-4.021, 8.047, -7.09], [-0.008, 4.015, -7.084], [0.02, 8.016, -7.069], [-6.026, 4.014, -5.68], [2.004, 4.017, -5.663], [2.032, 8.024, -5.666], [-2.015, 4.019, -5.667], [-2.007, 8.03, -5.667], [-2.007, 10.037, -4.256], [-6.022, 6.022, -4.256], [2.007, 6.022, -4.256], [-2.007, 2.007, -4.256], [-2.007, 6.022, -4.256], [0.0, 10.037, -2.844], [-4.015, 6.022, -2.844], [-4.015, 10.037, -2.844], [0.0, 2.007, -2.844], [0.0, 6.022, -2.844], [-4.015, 4.015, -1.422], [-4.015, 8.029, -1.422], [0.0, 0.0, -1.422], [0.0, 4.015, -1.422], [0.0, 8.029, -1.422], [-6.022, 4.015, 0.0], [2.007, 4.015, 0.0], [2.007, 8.029, 0.0], [-2.007, 4.015, 0.0], [-2.007, 8.029, 0.0], [-2.007, 10.037, 1.411], [-6.022, 6.022, 1.411], [2.007, 6.022, 1.411], [-2.007, 2.007, 1.411], [-2.007, 6.022, 1.411], [0.0, 10.037, 2.822], [-4.015, 6.022, 2.822], [-4.015, 10.037, 2.822], [0.0, 2.007, 2.822], [0.0, 6.022, 2.822], [-4.015, 4.015, 4.245], [-4.015, 8.029, 4.245], [0.0, 0.0, 4.245], [0.0, 4.015, 4.245], [0.0, 8.029, 4.245], [-6.036, 4.096, 5.674], [1.976, 4.01, 5.703], [2.017, 8.011, 5.708], [-1.98, 3.941, 5.678], [-2.001, 8.022, 5.643], [-2.023, 10.08, 6.964], [-1.952, 5.98, 6.995], [1.968, 5.999, 7.119], [-1.934, 1.962, 7.162], [-6.118, 6.065, 7.182], [-3.974, 6.041, 8.337], [-0.031, 10.003, 8.374], [-3.985, 9.985, 8.425], [-0.044, 6.058, 8.59], [-0.043, 1.951, 8.82], [-4.061, 4.023, 9.669], [-3.317, 7.972, 9.672], [-0.45, 8.188, 9.967], [-3.99, 11.717, 10.156], [-0.282, 4.162, 10.193], [-0.126, 2.086, 11.551], [-6.208, 4.318, 11.642], [-2.064, 8.07, 11.696], [-2.515, 2.332, 11.753], [1.952, 6.082, 11.769], [-4.505, 8.345, 11.798], [-0.47, 6.315, 11.826], [-4.01, 4.069, 11.89], [-3.019, 6.052, 12.375], [2.907, 8.068, 12.399], [-1.047, 10.068, 12.416], [1.059, 4.011, 12.423], [-1.406, 4.298, 12.516], [0.525, 8.308, 12.525], [-3.461, 10.324, 12.582], [-5.473, 6.266, 12.626], [0.723, 1.62, 13.769], [-1.596, 1.816, 13.806], [-3.604, 7.824, 13.835], [0.389, 5.827, 13.859], [-5.627, 3.828, 13.856], [2.762, 5.686, 13.854], [-1.26, 7.676, 13.868], [-3.2, 3.649, 13.923], [-0.601, 3.904, 14.645], [1.377, 7.924, 14.651], [-2.625, 9.941, 14.654], [-4.621, 5.911, 14.677], [3.846, 7.72, 14.708], [-6.168, 7.715, 14.73], [-0.156, 9.696, 14.74], [-2.153, 5.683, 14.745], [-2.023, 8.139, 15.969], [-4.021, 4.115, 15.982], [1.996, 6.13, 15.962], [-0.013, 2.105, 15.94], [-4.374, 8.305, 16.011], [-6.388, 4.297, 16.007], [-0.361, 6.296, 16.022], [-2.362, 2.268, 16.01], [-2.994, 6.028, 16.832], [-0.994, 10.044, 16.829], [1.013, 4.019, 16.818], [3.025, 8.039, 16.817], [-3.464, 10.275, 16.882], [-5.47, 6.256, 16.886], [0.556, 8.262, 16.89], [-1.451, 4.239, 16.888], [-3.601, 7.83, 18.111], [-5.614, 3.813, 18.11], [0.417, 5.82, 18.112], [-1.591, 1.804, 18.11], [2.766, 5.655, 18.162], [0.755, 1.639, 18.158], [-1.247, 7.661, 18.167], [-3.254, 3.642, 18.169], [-2.627, 9.933, 18.986], [-4.628, 5.918, 18.979], [1.396, 7.927, 18.987], [-0.614, 3.911, 18.985], [-6.176, 7.705, 19.03], [-4.169, 11.714, 19.034], [-2.156, 5.692, 19.036], [-0.153, 9.704, 19.039], [-2.017, 8.13, 20.261], [-4.028, 4.115, 20.259], [2.0, 6.128, 20.262], [-0.015, 2.106, 20.259], [-4.372, 8.303, 20.324], [-6.385, 4.279, 20.32], [-0.351, 6.291, 20.328], [-2.367, 2.273, 20.328], [-2.995, 6.029, 21.136], [-1.001, 10.032, 21.137], [1.007, 4.024, 21.129], [3.027, 8.03, 21.148], [-3.461, 10.265, 21.201], [-5.472, 6.253, 21.159], [0.562, 8.254, 21.192], [-1.451, 4.246, 21.185]]}, "structure_relaxed_in_r2scan": {"lattice_angstrom": [[4.015, 8.029, 0.0], [-8.029, 4.015, 0.0], [2.264, 2.234, 39.985]], "species": ["Co", "Co", "Co", "Co", "Si", "Si", "Si", "Si", "Si", "Co", "Co", "Si", "Si", "Co", "Co", "Si", "Co", "Co", "Co", "Co", "Si", "Si", "Si", "Si", "Co", "Si", "Si", "Co", "Si", "Si", "Co", "Co", "Ga", "Ga", "Ga", "Ga", "Ga", "As", "As", "As", "As", "As", "Al", "Al", "Al", "Al", "Al", "As", "As", "As", "As", "As", "Ga", "Ga", "Ga", "Ga", "Ga", "As", "As", "As", "As", "As", "Al", "Al", "Al", "Al", "Al", "As", "As", "As", "As", "As", "Ga", "Ga", "Ga", "Ga", "Ga", "As", "As", "As", "As", "As", "Al", "Al", "Al", "Al", "Al", "As", "As", "As", "As", "As", "Ga", "Ga", "Ga", "Ga", "Ga", "As", "As", "As", "As", "As", "Al", "Al", "Al", "Al", "Al", "As", "As", "As", "As", "As", "Ga", "Ga", "Ga", "Ga", "Ga", "Co", "Si", "Co", "Si", "Co", "Si", "Si", "Co", "Si", "Si", "Si", "Si", "Co", "Co", "Co", "Co", "Si", "Co", "Co", "Co", "Co", "Si", "Si", "Si", "Si", "Si", "Si", "Si", "Co", "Co", "Co", "Co", "Co", "Co", "Co", "Co", "Si", "Si", "Si", "Si", "Si", "Si", "Si", "Si", "Co", "Co", "Co", "Co", "Co", "Co", "Co", "Co", "Si", "Si", "Si", "Si", "Si", "Si", "Si", "Si", "Co", "Co", "Co", "Co", "Co", "Co", "Co", "Co", "Si", "Si", "Si", "Si", "Si", "Si", "Si", "Si", "Co", "Co", "Co", "Co"], "cartesian_positions_angstrom": [[-3.872, 9.601, -17.567], [-5.86, 5.614, -17.559], [0.142, 7.607, -17.552], [-1.832, 3.611, -17.55], [-1.497, 9.426, -17.517], [2.524, 7.432, -17.506], [-3.501, 5.427, -17.488], [0.523, 3.426, -17.492], [-6.91, 3.672, -16.772], [-0.439, 1.494, -16.708], [-2.437, 7.452, -16.694], [-0.85, 5.674, -16.696], [-2.874, 1.7, -16.687], [-4.424, 3.45, -16.672], [1.584, 5.449, -16.66], [-4.887, 7.698, -16.645], [-2.308, 9.873, -15.471], [1.726, 7.905, -15.456], [-4.293, 5.844, -15.374], [-0.294, 3.834, -15.34], [-0.654, 8.106, -15.258], [-2.647, 4.05, -15.228], [-6.633, 6.079, -15.24], [-4.648, 10.11, -15.223], [-7.763, 4.121, -14.733], [-5.461, 3.861, -14.677], [0.722, 5.946, -14.619], [-1.595, 6.048, -14.602], [-3.26, 7.778, -14.599], [-1.285, 1.797, -14.547], [-3.752, 2.096, -14.495], [-5.666, 8.147, -14.471], [-0.192, 4.081, -12.992], [0.093, 8.584, -12.714], [-3.952, 3.488, -12.592], [-4.114, 9.028, -12.536], [-3.962, 11.537, -12.524], [1.866, 3.995, -11.521], [-2.003, 8.078, -11.414], [-1.981, 4.032, -11.3], [1.992, 8.035, -11.256], [-5.937, 3.99, -11.2], [-6.001, 6.069, -9.968], [1.903, 5.972, -9.971], [-2.022, 6.093, -9.95], [-1.965, 2.007, -9.862], [-1.973, 9.996, -9.846], [-4.07, 10.012, -8.551], [-4.018, 6.064, -8.521], [-0.04, 6.016, -8.493], [0.049, 2.016, -8.497], [-3.979, 2.005, -8.455], [-4.017, 12.022, -7.116], [-4.022, 4.039, -7.094], [-4.017, 8.049, -7.082], [-0.011, 4.015, -7.074], [0.018, 8.021, -7.066], [-6.031, 4.015, -5.677], [2.004, 4.017, -5.662], [2.023, 8.025, -5.661], [-2.017, 4.018, -5.663], [-2.004, 8.031, -5.664], [-2.007, 10.037, -4.256], [-6.022, 6.022, -4.256], [2.007, 6.022, -4.256], [-2.007, 2.007, -4.256], [-2.007, 6.022, -4.256], [0.0, 10.037, -2.844], [-4.015, 6.022, -2.844], [-4.015, 10.037, -2.844], [0.0, 2.007, -2.844], [0.0, 6.022, -2.844], [-4.015, 4.015, -1.422], [-4.015, 8.029, -1.422], [0.0, 0.0, -1.422], [0.0, 4.015, -1.422], [0.0, 8.029, -1.422], [-6.022, 4.015, 0.0], [2.007, 4.015, 0.0], [2.007, 8.029, 0.0], [-2.007, 4.015, 0.0], [-2.007, 8.029, 0.0], [-2.007, 10.037, 1.411], [-6.022, 6.022, 1.411], [2.007, 6.022, 1.411], [-2.007, 2.007, 1.411], [-2.007, 6.022, 1.411], [0.0, 10.037, 2.822], [-4.015, 6.022, 2.822], [-4.015, 10.037, 2.822], [0.0, 2.007, 2.822], [0.0, 6.022, 2.822], [-4.015, 4.015, 4.245], [-4.015, 8.029, 4.245], [0.0, 0.0, 4.245], [0.0, 4.015, 4.245], [0.0, 8.029, 4.245], [-6.036, 4.09, 5.674], [1.975, 4.013, 5.694], [2.011, 8.007, 5.697], [-1.984, 3.94, 5.675], [-2.003, 8.017, 5.649], [-2.031, 10.074, 6.982], [-1.947, 5.972, 7.021], [1.969, 5.997, 7.127], [-1.954, 1.955, 7.158], [-6.119, 6.069, 7.182], [-3.979, 6.047, 8.352], [-0.041, 9.997, 8.39], [-3.996, 9.987, 8.438], [-0.023, 6.047, 8.615], [-0.062, 1.939, 8.786], [-4.094, 4.023, 9.684], [-3.304, 7.975, 9.688], [-0.415, 8.191, 10.024], [-3.982, 11.736, 10.163], [-0.278, 4.111, 10.195], [-0.124, 2.088, 11.564], [-6.19, 4.297, 11.638], [-2.076, 8.074, 11.715], [-2.494, 2.331, 11.773], [1.941, 6.067, 11.76], [-4.513, 8.341, 11.817], [-0.485, 6.306, 11.863], [-3.985, 4.058, 11.897], [-3.006, 6.043, 12.408], [2.914, 8.056, 12.404], [-1.043, 10.066, 12.435], [1.064, 3.994, 12.427], [-1.402, 4.293, 12.516], [0.531, 8.307, 12.474], [-3.459, 10.319, 12.564], [-5.448, 6.261, 12.596], [0.745, 1.619, 13.771], [-1.584, 1.835, 13.798], [-3.592, 7.841, 13.831], [0.414, 5.843, 13.852], [-5.618, 3.845, 13.851], [2.774, 5.686, 13.866], [-1.242, 7.693, 13.885], [-3.188, 3.649, 13.936], [-0.585, 3.907, 14.651], [1.387, 7.931, 14.643], [-2.616, 9.941, 14.652], [-4.612, 5.91, 14.668], [3.847, 7.711, 14.674], [-6.169, 7.709, 14.702], [-0.167, 9.699, 14.712], [-2.15, 5.686, 14.725], [-2.016, 8.123, 15.978], [-4.013, 4.102, 15.983], [2.009, 6.12, 15.968], [0.002, 2.087, 15.943], [-4.372, 8.302, 16.018], [-6.388, 4.295, 16.012], [-0.354, 6.296, 16.024], [-2.353, 2.263, 16.01], [-2.987, 6.032, 16.828], [-0.988, 10.047, 16.823], [1.021, 4.02, 16.811], [3.033, 8.042, 16.81], [-3.447, 10.283, 16.859], [-5.45, 6.265, 16.863], [0.576, 8.27, 16.865], [-1.431, 4.245, 16.866], [-3.601, 7.847, 18.12], [-5.611, 3.828, 18.116], [0.418, 5.837, 18.12], [-1.587, 1.821, 18.118], [2.773, 5.66, 18.166], [0.764, 1.646, 18.161], [-1.241, 7.667, 18.17], [-3.247, 3.646, 18.169], [-2.623, 9.93, 18.974], [-4.624, 5.916, 18.968], [1.399, 7.925, 18.976], [-0.611, 3.91, 18.979], [-6.186, 7.7, 19.016], [-4.177, 11.709, 19.02], [-2.162, 5.687, 19.022], [-0.16, 9.698, 19.025], [-2.014, 8.118, 20.277], [-4.02, 4.102, 20.271], [2.005, 6.119, 20.276], [-0.007, 2.092, 20.274], [-4.37, 8.305, 20.323], [-6.378, 4.279, 20.316], [-0.35, 6.296, 20.326], [-2.36, 2.277, 20.324], [-2.991, 6.034, 21.123], [-0.995, 10.035, 21.126], [1.01, 4.028, 21.117], [3.034, 8.038, 21.135], [-3.436, 10.275, 21.185], [-5.456, 6.262, 21.144], [0.583, 8.26, 21.18], [-1.43, 4.261, 21.176]]}}], "notes_on_the_results": {"notes": ["the search could add or remove atoms at the chemical potentials given, as if from a reservoir, and the interface energy includes what that gained; had the two crystals been their only source, with pure elements left over or the alloy's proportions shifted, the same cells would give 1.99 J/m², or less if those elements reacted in turn", "along (001) this ordered alloy is a stack of pure planes, and the search tried only three of each face's four endings, so which parent compound's layer meets the contact, and a surplus of up to a plane, may come from that limit or from only a slight preference"]}, "run_times": ["structure search with the learned potential PET-MAD, 2 runs (197 to 202 atoms): 865 to 1,017 s each on 16 vCPUs (AMD EPYC).", "r²SCAN relaxation in our DFT code, 2 runs (197 to 202 atoms): 214 to 252 s each on 16 vCPUs (AMD EPYC).", "r²SCAN single point in our DFT code (202 atoms): 1,086 s on 60 vCPUs (Intel Xeon).", "r²SCAN single point in our DFT code (197 atoms): 445 s on 60 vCPUs (Intel Xeon)."]}